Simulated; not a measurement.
{"formula": "NaBaIrH6", "space_group": "F-43m", "property": "Pockels effect", "method": {"name": "r²SCAN perturbation theory for χ⁽²⁾, the Raman tensors, the Born charges and the vibrations at Γ, in a clamped cell at 0 K and at low optical frequency", "program": "The DFT code, with our own scripts for combining those by Veithen, Gonze and Ghosez's formula", "known_error": "In our tests on ten bulk crystals with gaps over 1.5 eV in r²SCAN, a main entry was typically 16% from the measured one and 0.6 to 1.3 times it, but three or four times off against films of AlN and GaN, and other entries were rougher."}, "notes": ["r is in Voigt's notation, with x, y and z along a, b and c. Symmetry gives the entries that aren't listed, and all change sign in the inverted crystal.", "Each largest value is over all polarisations of the light and directions of the field. The field's sense, which isn't given, is the one that makes r positive, and its parts' signs follow that.", "A field E changes the refractive index n by −n³rE/2.", "A direction in square brackets is a lattice vector's.", "The values leave out spin–orbit coupling.", "The remaining notes are on the crystal's structure and ground state.", "The gap in r²SCAN is typically 20 to 30% too narrow, by our tests.", "With spin–orbit coupling a gap in r²SCAN is usually too narrow, so it needn't be nearer the real one than the gap without."], "structure": {"cell": {"a": 7.789}, "sites": [["Na", "4a", 0, 0, 0], ["Ba", "4b", 0.5, 0.5, 0.5], ["Ir", "4c", 0.25, 0.25, 0.25], ["H", "24g", 0.0351, 0.25, 0.25]], "relaxed_in": "r²SCAN", "starting_structure": "a calculated one from the Materials Project"}, "values": {"largest_r_pm_per_V": 4.07, "largest_n3r_pm_per_V": 26.3, "largest_n3r_over_the_permittivity_along_the_field_pm_per_V": 2.84, "of_the_largest_r": {"light_polarised": "along [111]", "field": "along [111]", "electrons_part_pm_per_V": 2.35, "ions_part_pm_per_V": 1.72, "clamped_permittivity_along_the_field": 9.29, "vibrations_that_give_most": [{"frequency_cm-1": 124, "part_pm_per_V": 0.94, "kinetic_energy": "54% on Ba, 26% on Na and 19% on Ir"}, {"frequency_cm-1": 755, "part_pm_per_V": 0.39, "kinetic_energy": "99% on H"}, {"frequency_cm-1": 102, "part_pm_per_V": 0.27, "kinetic_energy": "68% on Na and 25% on Ir"}]}, "r_pm_per_V": {"r41": 3.52}, "electrons_parts_pm_per_V": {"r41": 2.03}, "ions_parts_pm_per_V": {"r41": 1.49}, "refractive_index": 1.864}, "ground_state": {"method": "r²SCAN", "program": "dft", "energy_above_hull_meV_per_atom": 0, "magnetic_order": "none"}, "notes_on_the_results": {"notes": ["The electrons' response keeps r²SCAN's own gap, which is about 4.0 eV on its k-mesh, though a mesh can miss the band edges. The cell is clamped, as above its acoustic resonances, so the part that a piezoelectric strain adds is left out.", "The product n³r is largest for about the same light and field as r.", "The ratio of n³r to the clamped permittivity along the field is largest for about the same light and field as r."]}, "run_times": {"this_property": ["r²SCAN DFPT Raman tensors and χ⁽²⁾ with their ground state (9 atoms, 3×3×3 k-mesh, 4×4×4 k-mesh for the density and further k-points of its own for the field's response): 15 s on 16 vCPUs (AMD EPYC).", "r²SCAN DFPT Γ-point phonons, permittivity and Born charges with their ground state (9 atoms, 4×4×4 k-mesh, further k-points of its own for the field's response): 16 s on 4 vCPUs (AMD EPYC).", "Together these used 5.1 vCPU-minutes."]}}